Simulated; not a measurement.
{"formula": "HfFe4B4", "space_group": "P4_2/nmc", "property": "altermagnetism and spin splitting", "method": {"name": "r²SCAN", "program": "The DFT code and BoltzTraP2 26.3.1", "known_error": "Its classing of a given order agreed with a second analysis for all 137 antiferromagnets in our tests, and r²SCAN overstated the largest splitting by 40% in the one metal that we set against photoemission (Yang et al., arXiv:2405.12575)."}, "notes": ["The remaining notes are on the crystal's structure and ground state.", "r²SCAN puts the magnetic metals Cr, Fe and Co too low in energy beside many of their compounds, so one that has been made can seem unstable, most of all where that element is among its competing phases."], "caution": "Some of these results are doubtful; see the notes after them.", "values": {"is_altermagnet": true, "largest_spin_moment_within_a_sphere_μB": 0.83, "wave_type": "d", "mean_splitting_in_the_top_1_eV_of_filled_states_eV": 0.034, "mean_splitting_in_the_bottom_1_eV_of_empty_states_eV": 0.061, "largest_splitting_in_those_filled_states_eV": 0.236, "largest_spin_polarisation_of_a_current_percent": 14, "is_clearly_below_other_sorts_of_order": false, "best_other_order_less_best_altermagnet_meV_per_magnetic_atom": 0.0}, "structure": {"origin_choice": 2, "cell": {"a": 4.948, "c": 6.785}, "sites": [["Hf", "2a", 0.75, 0.25, 0.75], ["Fe", "8g", 0.25, 0.5062, 0.6142], ["B", "8g", 0.25, 0.0738, 0.9075]], "relaxed_in": "r²SCAN", "starting_structure": "a guess, made by putting other elements into a known structure and scaling its cell"}, "ground_state": {"method": "r²SCAN", "program": "dft", "energy_above_hull_meV_per_atom": 230, "magnetic_order": "antiferromagnetic"}, "notes_on_the_results": {"notes": ["In the calculated order, spins are opposed in all of the Fe–Fe pairs at 2.41 Å and in half at 2.51 Å. The real crystal's pattern can be another.", "It is an altermagnet, of d-wave type. No translation or inversion takes one spin's atoms to the other's, but a twofold rotation does. So the two spins' bands are split, with a sign that changes across two surfaces through Γ. Of the orders that were searched, the best that isn't an altermagnet lies within 4 meV per Fe of it, which is too close to rank. That compares the best order of each sort on the structure and k-points of the search's rougher runs, and so leaves out what each gains by relaxing. The two oppose about the same shares of the near pairs of spins, so a list of orders by those shares may show them as one. An order that alternates from cell to cell is no altermagnet. For each of the 5 distinct ways to double the cell, the one that is most like this order was also run, with no atom moved from this order's own relaxed structure. The lowest of those, which alternates across the (111) planes, lies within 4 meV per Fe of it, which is too close to rank. The energy that is given for the best other order counts the lowest of the doubled cells too.", "The splittings leave out spin–orbit coupling, and are between each band and the same band of the other spin at its k-point. A mean splitting is over a mesh of 1,009 k-points that is skewed to keep off the planes where symmetry allows no splitting. The largest splitting found in the top 1 eV of the filled states is 0.24 eV, between −0.48 and −0.24 eV from the Fermi level, at a point near k = (0.29, 0.22, 0.37). Bands are paired in order of energy, which understates a splitting where they cross. By BoltzTraP2, at 300 K and with one relaxation time for both spins, a current is polarised by up to 14%, one way along [3 −3 2] and the other way along [3 −3 −2]. Here k is in the reciprocal axes of the conventional cell.", "The remaining notes are on the crystal's structure and ground state.", "DFT often gives a metal weak moments that the real one lacks, so this one's may not be real."]}, "run_times": {"this_property": ["r²SCAN single point with band energies (18 atoms, 500 k-points, bands at 504 k-points, spin-polarised): 3.3 min on 16 vCPUs (Intel Xeon).", "BoltzTraP2, band interpolation and Boltzmann transport for one spin (18 atoms, 10 bands, 337 irreducible k-points): 2 s on 16 vCPUs (AMD EPYC).", "r²SCAN single point, 9 runs (spin-polarised): from 47 s (18 atoms, 256 k-points) to 7.1 min (36 atoms, 128 k-points) on 16 vCPUs, summing to 34 min.", "Together these used 10 vCPU-hours."]}}